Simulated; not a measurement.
{"formula": "ZrPd", "space_group": "Cmcm", "property": "optical response and colour of a metal", "method": {"name": "r²SCAN", "program": "dft", "known_error": "In our tests on 21 metals, its reflectance near 633 nm missed the measured one by 4 percentage points in the median, but by 19 to 28 in copper, TiN and AuAl₂, and in an earlier test by 38 in VN."}, "notes": ["The spectrum is that of independent particles, without local fields or spin–orbit coupling. The free electrons' damping isn't calculated, but taken as 0.1 eV. The transitions between bands are smeared by 0.1 eV, and their lifetimes, which would smooth peaks and dips, are left out.", "A reflectance is a flat surface's at normal incidence, and the colour is that of its mirror reflection in daylight. They and ε are means over polarisations. The film is free-standing and has that mean ε, and the sunlight is AM1.5G. The sphere is far smaller than the wavelength, and a value for a range is a mean over photon energy. The dip is the lowest clear local minimum from 390 to 750 nm, and its place is only rough.", "The lowest plasmon is taken as the first energy at which ε₁ rises through zero with an ε₂ under 2, or under 5 if that zero is sharp. The strongest peak of energy loss can lie far higher. Over 8 eV ε₁ often grazes zero, so the plasmon can be many eV wide, and another zero could have counted. Its energy hasn't been tested against measurement."], "structure": {"cell": {"a": 3.369, "b": 10.413, "c": 4.338}, "sites": [["Zr", "4c", 0, 0.1408, 0.25], ["Pd", "4c", 0, 0.4109, 0.25]], "relaxed_in": "r²SCAN", "starting_structure": "a calculated one from the Materials Project"}, "values": {"unscreened_plasma_energy_of_free_electrons_eV": 3.51, "least_unscreened_plasma_energy_over_polarisations_eV": 3.23, "polarisation_of_plasmon_and_onset": "along a", "lowest_plasmon_eV": 12.31, "interband_onset_eV": null, "reflectance_percent": {"450 nm": 45, "550 nm": 51, "633 nm": 56, "650 nm": 56}, "permittivity_at_633_nm": {"ε1": -2.9, "ε2": 18}, "dip_in_reflectance": {"wavelength_nm": 400, "reflectance_percent": 39}, "interband_ε2": {"0.5 eV": 64, "0.75 eV": 54, "1 eV": 43, "1.25 eV": 35, "1.5 eV": 27, "2 eV": 18, "3 eV": 11, "5 eV": 10}, "plasmonic_quality_−ε1/ε2_at_633_nm": 0.16, "colour_CIELAB": {"L*": 77, "a*": 1, "b*": 6, "C*": 7}, "sunlight_absorbed_by_an_opaque_piece_percent": 42, "daylight_through_a_10_nm_film_percent": 28, "width_of_hyperbolic_range_eV": 0.0, "absorption_of_a_small_sphere_in_water_um2_per_um3": {"400 to 700 nm": 17, "700 to 1350 nm": 4.9}, "mean_interband_ε2_from_800_to_2500_nm": 43}, "ground_state": {"method": "r²SCAN", "program": "dft", "energy_above_hull_meV_per_atom": 0, "magnetic_order": "none"}, "notes_on_the_results": {"notes": ["The free electrons' plasma energy is 3.51 eV (3.8 along a, 3.5 along b and 3.2 along c). The plasmon is given for light polarised along a, where the crystal conducts best. That polarisation's ε₁ first rises through zero at 3.07 eV, but with an ε₂ of 10 that is too damped to count as a plasmon. The lowest zero that is sharp, or has little loss, is the plasmon at 12.31 eV.", "Up to 8 eV, the mean ε₂ of the transitions between bands has a local peak of 13 at 4.0 eV. For light polarised along a, the ε₂ of the transitions between bands is already over 1 at 0.3 eV, the lowest energy that is looked at, so no onset is given. A clear window, in which it stays under 1 just above the plasmon, is looked for only where the plasmon lies under 5 eV.", "At 633 nm, depending on the polarisation, it reflects 59% along a, 54% along b and 54% along c, a contrast of 4 points by the unrounded values.", "The absorption of a small sphere of it in water has no strong, clear peak between 0.5 and 5 eV, but rises to 48 μm² per μm³ by 5 eV. The sphere's plasmon needs ε₁ near −3.5 and a small ε₂.", "From 2.23 eV to 3.07 eV, ε₁ is negative for one polarisation and positive for another, and that is the widest of several such stretches. But to count as hyperbolic it has to be larger in size than ε₂ in both, and no such range is 0.05 eV wide. Within that stretch it comes nearest at 2.48 eV, where ε is −3.9 + 16i along a, −1.4 + 11i along b and 3.5 + 14i along c."]}, "run_times": {"this_property": ["r²SCAN single point with independent-particle optics (4 atoms, 756 k-points, 43 empty bands): 8.6 min on 4 vCPUs (AMD EPYC)."]}}